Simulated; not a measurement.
{"formula": "Au4ZnBi", "space_group": "P4/mmm", "property": "optical response and colour of a metal", "method": {"name": "r²SCAN", "program": "dft", "known_error": "In our tests on 21 metals, its reflectance near 633 nm missed the measured one by 4 percentage points in the median, but by 19 to 28 in copper, TiN and AuAl₂, and in an earlier test by 38 in VN."}, "notes": ["The spectrum is that of independent particles, without local fields or spin–orbit coupling. The free electrons' damping isn't calculated, but taken as 0.1 eV. The transitions between bands are smeared by 0.1 eV, and their lifetimes, which would smooth peaks and dips, are left out.", "A reflectance is a flat surface's at normal incidence, and the colour is that of its mirror reflection in daylight. They and ε are means over polarisations. The film is free-standing and has that mean ε, and the sunlight is AM1.5G. The sphere is far smaller than the wavelength, and a value for a range is a mean over photon energy.", "r²SCAN puts the filled d bands of Au too high, so any transitions from them begin too low, in a true metal by some tenths of an eV.", "The lowest plasmon is taken as the first energy at which ε₁ rises through zero with an ε₂ under 2, or under 5 if that zero is sharp. The strongest peak of energy loss can lie far higher. Over 8 eV ε₁ often grazes zero, so the plasmon can be many eV wide, and another zero could have counted. Its energy hasn't been tested against measurement."], "structure": {"cell": {"a": 3.287, "c": 10.567}, "sites": [["Au", "2g", 0, 0, 0.2961], ["Au", "2h", 0.5, 0.5, 0.1347], ["Zn", "1a", 0, 0, 0], ["Bi", "1d", 0.5, 0.5, 0.5]], "relaxed_in": "r²SCAN", "starting_structure": "a calculated one from the Alexandria database"}, "values": {"unscreened_plasma_energy_of_free_electrons_eV": 6.48, "least_unscreened_plasma_energy_over_polarisations_eV": 6.06, "polarisation_of_plasmon_and_onset": "none, as they are those of the mean ε", "lowest_plasmon_eV": 10.69, "interband_onset_eV": null, "reflectance_percent": {"450 nm": 67, "550 nm": 73, "633 nm": 79, "650 nm": 80}, "permittivity_at_633_nm": {"ε1": -21, "ε2": 15}, "interband_ε2": {"0.5 eV": 103, "0.75 eV": 78, "1 eV": 72, "1.25 eV": 45, "1.5 eV": 30, "2 eV": 14, "3 eV": 7.9, "5 eV": 5.2}, "plasmonic_quality_−ε1/ε2_at_633_nm": 1.4, "colour_CIELAB": {"L*": 89, "a*": 1, "b*": 5, "C*": 5}, "sunlight_absorbed_by_an_opaque_piece_percent": 22, "daylight_through_a_10_nm_film_percent": 25, "width_of_hyperbolic_range_eV": 0.0, "absorption_of_a_small_sphere_in_water_um2_per_um3": {"400 to 700 nm": 17, "700 to 1350 nm": 2.0}, "mean_interband_ε2_from_800_to_2500_nm": 63}, "ground_state": {"method": "r²SCAN", "program": "dft", "energy_above_hull_meV_per_atom": 100, "magnetic_order": "none"}, "notes_on_the_results": {"notes": ["The free electrons' plasma energy is 6.48 eV (6.7 across c and 6.1 along c). With the transitions between bands, the lowest plasmon lies at 10.69 eV, where the mean ε₁ rises through zero and ε₂, with the free electrons' part, is 1.7.", "The mean ε₂ of the transitions between bands is already over 1 at 0.3 eV, the lowest energy that is looked at, so no onset is given. A clear window, in which it stays under 1 just above the plasmon, is looked for only where the plasmon lies under 5 eV.", "The absorption of a small sphere of it in water has no strong, clear peak between 0.5 and 5 eV, but rises to 90 μm² per μm³ by 5 eV. The sphere's plasmon needs ε₁ near −3.5 and a small ε₂."]}, "run_times": {"this_property": ["r²SCAN single point with independent-particle optics (6 atoms, 512 k-points, 128-point k-mesh for the optics, 87 bands, k·p interpolation between the k-points): 50 s on 4 vCPUs (Intel Xeon)."]}}